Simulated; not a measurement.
{"formula": "Sr11Mg2Si10", "space_group": "C2/m", "property": "Bader charges", "method": {"name": "r²SCAN, with Bader's analysis of the density", "program": "our DFT code", "known_error": "In our tests on over 100 crystals, our DFT code's and VASP's mean charges of an element differed by 0.01 e in the median, and by about 0.3 e at most, in perchlorates, where our DFT code's match a calculation with all the electrons."}, "notes": ["Sites are numbered by element in the order of the structure's list, and are given only where an element's atoms differ by 0.05 e or more.", "A Bader charge is not an oxidation state: in a salt it's usually smaller, and in an alloy it also counts how the atoms share the space.", "Our own script averages the atoms' charges, and gives any maximum of the density on a bond between two like atoms of a non-metal or metalloid to those atoms.", "Electrons between the atoms, as in an electride, count as an atom's unless the density has a maximum there.", "The remaining notes are on the crystal's structure and ground state.", "r²SCAN can give a metal moments that are too large, or that the real one lacks, and can choose the wrong order."], "values": {"mean_charges_e": {"Sr": 1.28, "Mg": 1.44, "Si": -1.66}, "charges_of_unlike_sites_e": {"Sr1": 1.1, "Sr2": 1.3, "Sr3": 1.29, "Sr4": 1.31, "Sr5": 1.28, "Sr6": 1.32, "Si1": -1.75, "Si2": -2.69, "Si3": -1.34, "Si4": -1.25, "Si5": -1.27}, "mean_basin_volumes_Å3": {"Sr": 21.8, "Mg": 8.5, "Si": 38.2}, "electrons_outside_the_atoms_per_formula_unit": 0.37}, "structure": {"cell": {"a": 19.695, "b": 4.759, "c": 14.872, "beta": 112.09}, "sites": [["Sr", "2a", 0, 0, 0], ["Sr", "4i", 0.0717, 0, 0.4424], ["Sr", "4i", 0.1441, 0, 0.7162], ["Sr", "4i", 0.294, 0, 0.6223], ["Sr", "4i", 0.3425, 0, 0.8955], ["Sr", "4i", 0.4828, 0, 0.1971], ["Mg", "4i", 0.2801, 0, 0.0828], ["Si", "4i", 0.1113, 0, 0.2366], ["Si", "4i", 0.1433, 0, 0.9297], ["Si", "4i", 0.2398, 0, 0.2532], ["Si", "4i", 0.3307, 0, 0.4205], ["Si", "4i", 0.4544, 0, 0.4163]], "relaxed_in": "r²SCAN", "starting_structure": "a calculated one from the Materials Project"}, "ground_state": {"method": "r²SCAN", "program": "our DFT code", "energy_above_hull_meV_per_atom": 6, "magnetic_order": "ferromagnetic", "kind_of_order_is_decided_in_this_method": false}, "notes_on_the_results": {"notes": ["The density has maxima away from the nuclei, whose 0.37 electrons per formula unit belong to no atom."]}, "run_times": {"this_property": ["Our DFT code, r²SCAN single point with Bader charges (23 atoms, 144 k-points, spin-polarised): 82 s on 16 vCPUs (AMD EPYC)."]}}